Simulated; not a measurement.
{"material": "amorphous Ga₀.₉Zr₀.₁O₁.₅₅ on GaSb", "family": "amorphous insulators on silicon, germanium and other cubic channels", "design": {"channel": "GaSb", "host": "Ga", "guest": "Zr", "share": 0.1, "nitrogen": 0}, "what": "one periodic stack of amorphous Ga₀.₉Zr₀.₁O₁.₅₅ and GaSb(001), with two interfaces", "formula": "Ga112Zr7O122Sb40", "method": "A stack is periodic, with two abrupt interfaces on GaSb(001), and has no native oxide, interlayer, hydrogen or fixed charge. Both of the channel's faces end in Ga. The insulator has just enough extra anions to take the electrons of the faces' cut bonds. The insulator was melted and quenched between the faces by the learned potential PET-MAD, with every mass set to 25 u, under restraints that keep the channel whole, its back bonds free of anions, the anions apart and the film unpolarised. Then r²SCAN relaxed it for up to about eight steps at one k-point, with the channel's inner planes held, and lined up the two sides by the potentials at their atoms. The insulator's edges are medians over 6 cells of the glass alone, which PET-MAD quenched and r²SCAN relaxed. They are from PBE0 with 1/ε∞ of exact exchange, in one snapshot of PET-MAD's zero-point and 300 K vibrations. The channel's edges are HSE06's at r²SCAN's lattice, with the valence edge raised as spin–orbit coupling raises r²SCAN's. The code is our DFT code, but for the channel's lattice and spin–orbit shift and the glass's ε∞, which are VASP's.", "check_against_measurements": {"summary": "This method failed its check, against internal photoemission from one group on 12 channels and photoemission from seven groups on silicon. Between channels, a change in the insulator's conduction edge over the channel's valence edge was 0.68 eV off (root mean square), where 0.5 was allowed and predicting no change gives 0.70. A change of insulator was 0.69 eV off for electrons, against 0.64, and 0.87 for holes, against 0.92. Without silica, both were about twice as far off as predicting no change. Against internal photoemission, the conduction edges of insulators other than silica lay 0.5 eV too low on silicon, on average, and 0.5 eV too high on germanium. Barriers for holes were 0.7 eV too high on average, and Al₂O₃'s and HfO₂'s on silicon 0.9 to 2.3 eV too high. Nine of the alloy channels weren't compared, SiGe among them. The channel's gap, which the barrier for electrons subtracts, is unchecked, as are the density, the permittivity and the bonds.", "properties": {}}, "caveats": ["The potential feels no long-range field, and it sets where the ions near the interface end up, and so the interface's dipole. Melting eight pairs again in r²SCAN moved their mean barriers by up to 0.7 eV, and the standard errors leave that out.", "A stack has a gap if r²SCAN gives it over 0.3 eV at its one k-point. The others are averaged in, and the mean is unsound if they are the majority.", "By our own rule, a cell is partly crystallised if its cations' strongest Bragg peak is over half a perfect crystal's. Glassy ones have 0.15 to 0.4 of it, and some lie between.", "The hybrid's gaps of these glasses can miss those of real films by about 2 eV either way. Silica's is 9.9 eV against a measured 8.9 (Afanas'ev and Stesmans, 2000)."], "this_stack": {"electron_barrier_ev": 0.463, "hole_barrier_ev": 3.943, "r2scan_gap_at_one_k_point_ev": 0.961}, "mean_of_all_stacks": {"electron_barrier_ev": 0.39, "hole_barrier_ev": 4.018, "percent_with_a_gap": 100.0}, "partly_crystallised": false, "strongest_bragg_peak_of_the_cations": 0.211, "mean_atom_of_the_channel_faces": {"bonds_to_insulator_anions": 2.062, "bonds_to_insulator_cations": 0.188, "bonds_along_the_face": 0.0, "share_with_under_four_bonds": 0.0}, "largest_force_left_ev_angstrom": 0.159, "quench_ps": 14.4, "structure_from_learned_potential": {"lattice_angstrom": [[12.272, 0.0, 0.0], [0.0, 12.272, 0.0], [0.0, 0.0, 34.245]], "sites_fractional": [["Ga", 0.9837, 0.9775, 0.4541], ["Ga", 0.2754, 0.2898, 0.4356], ["Ga", 0.0129, 0.513, 0.4532], ["Ga", 0.2126, 0.7075, 0.452], ["Ga", 0.5455, 0.0425, 0.4539], ["Ga", 0.7373, 0.2374, 0.4427], ["Ga", 0.482, 0.4825, 0.4509], ["Ga", 0.7776, 0.7782, 0.4531], ["Sb", 0.1165, 0.388, 0.3998], ["Sb", 0.3861, 0.1293, 0.4042], ["Sb", 0.1198, 0.8667, 0.407], ["Sb", 0.3736, 0.6262, 0.4069], ["Sb", 0.6155, 0.3738, 0.4018], ["Sb", 0.8794, 0.1168, 0.4044], ["Sb", 0.6346, 0.8859, 0.4074], ["Sb", 0.8753, 0.6279, 0.4074], ["Ga", 0.9982, 0.2483, 0.359], ["Ga", 0.2513, 0.9987, 0.3617], ["Ga", 0.9979, 0.748, 0.3595], ["Ga", 0.2528, 0.5052, 0.3581], ["Ga", 0.4992, 0.2498, 0.3563], ["Ga", 0.7528, 0.0002, 0.3584], ["Ga", 0.5028, 0.7564, 0.362], ["Ga", 0.7498, 0.5002, 0.3609], ["Sb", 0.125, 0.125, 0.3136], ["Sb", 0.375, 0.375, 0.3136], ["Sb", 0.125, 0.625, 0.3136], ["Sb", 0.375, 0.875, 0.3136], ["Sb", 0.625, 0.125, 0.3136], ["Sb", 0.875, 0.375, 0.3136], ["Sb", 0.625, 0.625, 0.3136], ["Sb", 0.875, 0.875, 0.3136], ["Ga", 0.0, 0.0, 0.2688], ["Ga", 0.25, 0.25, 0.2688], ["Ga", 0.0, 0.5, 0.2688], ["Ga", 0.25, 0.75, 0.2688], ["Ga", 0.5, 0.0, 0.2688], ["Ga", 0.75, 0.25, 0.2688], ["Ga", 0.5, 0.5, 0.2688], ["Ga", 0.75, 0.75, 0.2688], ["Sb", 0.125, 0.375, 0.224], ["Sb", 0.375, 0.125, 0.224], ["Sb", 0.125, 0.875, 0.224], ["Sb", 0.375, 0.625, 0.224], ["Sb", 0.625, 0.375, 0.224], ["Sb", 0.875, 0.125, 0.224], ["Sb", 0.625, 0.875, 0.224], ["Sb", 0.875, 0.625, 0.224], ["Ga", 0.0, 0.25, 0.1792], ["Ga", 0.25, 0.0, 0.1792], ["Ga", 0.0, 0.75, 0.1792], ["Ga", 0.25, 0.5, 0.1792], ["Ga", 0.5, 0.25, 0.1792], ["Ga", 0.75, 0.0, 0.1792], ["Ga", 0.5, 0.75, 0.1792], ["Ga", 0.75, 0.5, 0.1792], ["Sb", 0.125, 0.125, 0.1344], ["Sb", 0.375, 0.375, 0.1344], ["Sb", 0.125, 0.625, 0.1344], ["Sb", 0.375, 0.875, 0.1344], ["Sb", 0.625, 0.125, 0.1344], ["Sb", 0.875, 0.375, 0.1344], ["Sb", 0.625, 0.625, 0.1344], ["Sb", 0.875, 0.875, 0.1344], ["Ga", 0.9967, 0.0003, 0.0897], ["Ga", 0.2608, 0.2421, 0.0887], ["Ga", 0.0011, 0.4966, 0.0879], ["Ga", 0.2505, 0.7502, 0.0906], ["Ga", 0.4972, 0.9988, 0.0897], ["Ga", 0.7539, 0.2492, 0.089], ["Ga", 0.4974, 0.4993, 0.0878], ["Ga", 0.7557, 0.7482, 0.0887], ["Sb", 0.1397, 0.3763, 0.0448], ["Sb", 0.3927, 0.1285, 0.0432], ["Sb", 0.1293, 0.8793, 0.0485], ["Sb", 0.3661, 0.6269, 0.0434], ["Sb", 0.6353, 0.3794, 0.045], ["Sb", 0.8873, 0.1328, 0.0424], ["Sb", 0.6259, 0.8736, 0.0449], ["Sb", 0.8904, 0.6363, 0.0422], ["Ga", 0.0614, 0.2217, 0.9996], ["Ga", 0.2549, 0.0045, 0.0041], ["Ga", 0.0308, 0.7568, 0.9963], ["Ga", 0.2234, 0.5256, 0.9928], ["Ga", 0.53, 0.2598, 0.992], ["Ga", 0.7241, 0.0327, 0.0059], ["Ga", 0.5206, 0.7256, 0.0024], ["Ga", 0.7447, 0.533, 0.0013], ["O", 0.5841, 0.3669, 0.9484], ["Zr", 0.7937, 0.8257, 0.8565], ["O", 0.0624, 0.7081, 0.8782], ["Ga", 0.5787, 0.0566, 0.6059], ["O", 0.6849, 0.1595, 0.7098], ["O", 0.5487, 0.2786, 0.8204], ["O", 0.6582, 0.664, 0.5741], ["Ga", 0.1084, 0.2987, 0.579], ["O", 0.9634, 0.3527, 0.585], ["Ga", 0.8403, 0.3881, 0.5129], ["O", 0.1036, 0.7608, 0.6224], ["Ga", 0.6859, 0.1183, 0.9329], ["O", 0.0889, 0.5909, 0.7341], ["O", 0.692, 0.3995, 0.8818], ["O", 0.6688, 0.5205, 0.6836], ["Ga", 0.126, 0.4825, 0.6969], ["O", 0.5546, 0.2656, 0.545], ["O", 0.9913, 0.0814, 0.929], ["O", 0.6936, 0.7587, 0.6878], ["O", 0.1244, 0.6013, 0.4796], ["O", 0.4107, 0.8682, 0.8911], ["Ga", 0.2207, 0.8046, 0.5382], ["O", 0.3726, 0.3264, 0.6106], ["O", 0.5688, 0.5872, 0.9049], ["O", 0.3091, 0.0668, 0.9172], ["O", 0.652, 0.1432, 0.4771], ["O", 0.2762, 0.8109, 0.7483], ["O", 0.769, 0.0031, 0.9524], ["O", 0.8571, 0.0013, 0.7525], ["Ga", 0.6089, 0.935, 0.8127], ["Ga", 0.398, 0.46, 0.5877], ["O", 0.2403, 0.0604, 0.4658], ["Ga", 0.325, 0.7908, 0.6963], ["O", 0.6228, 0.1358, 0.982], ["Ga", 0.8127, 0.1842, 0.6801], ["Ga", 0.2084, 0.1084, 0.8039], ["O", 0.729, 0.4709, 0.5357], ["Ga", 0.6682, 0.1704, 0.5313], ["O", 0.6676, 0.0569, 0.5649], ["Ga", 0.37, 0.5645, 0.6647], ["Ga", 0.9313, 0.883, 0.7728], ["O", 0.9939, 0.9631, 0.6559], ["O", 0.0765, 0.8492, 0.5458], ["O", 0.642, 0.0682, 0.7942], ["Ga", 0.571, 0.6594, 0.6979], ["O", 0.0197, 0.5018, 0.6613], ["Ga", 0.7726, 0.7489, 0.5928], ["O", 0.5995, 0.1545, 0.8935], ["Ga", 0.7163, 0.0539, 0.7498], ["O", 0.4838, 0.2577, 0.7342], ["Ga", 0.1525, 0.0828, 0.9265], ["O", 0.6087, 0.6891, 0.8442], ["O", 0.2585, 0.4869, 0.763], ["O", 0.7599, 0.88, 0.6189], ["Ga", 0.5578, 0.335, 0.7717], ["O", 0.7165, 0.7542, 0.9064], ["Ga", 0.9079, 0.9528, 0.9361], ["O", 0.99, 0.2921, 0.8783], ["O", 0.1794, 0.2334, 0.9059], ["Ga", 0.9864, 0.3517, 0.8296], ["O", 0.0707, 0.0811, 0.8193], ["Zr", 0.9244, 0.4977, 0.6172], ["Ga", 0.3924, 0.5471, 0.7617], ["Ga", 0.5398, 0.5213, 0.9515], ["Ga", 0.2443, 0.6941, 0.6094], ["O", 0.582, 0.0007, 0.6555], ["O", 0.2635, 0.8661, 0.8327], ["O", 0.2093, 0.4339, 0.9461], ["O", 0.4689, 0.9729, 0.4912], ["O", 0.8776, 0.8763, 0.4765], ["O", 0.4047, 0.4418, 0.5359], ["O", 0.0111, 0.3003, 0.9555], ["Ga", 0.1956, 0.7472, 0.8572], ["O", 0.3919, 0.2599, 0.9727], ["O", 0.631, 0.6671, 0.7508], ["Ga", 0.3029, 0.9678, 0.8733], ["O", 0.1982, 0.2776, 0.4822], ["Zr", 0.6579, 0.5434, 0.6228], ["Ga", 0.5668, 0.4154, 0.5359], ["O", 0.5187, 0.6143, 0.6471], ["O", 0.7004, 0.3687, 0.7583], ["O", 0.8515, 0.5155, 0.7479], ["O", 0.8473, 0.3336, 0.6954], ["O", 0.9096, 0.3124, 0.7845], ["Zr", 0.5609, 0.7695, 0.8944], ["Ga", 0.732, 0.3711, 0.9335], ["O", 0.0125, 0.0122, 0.5053], ["Zr", 0.5269, 0.1579, 0.6841], ["Ga", 0.7252, 0.7823, 0.7445], ["O", 0.147, 0.2822, 0.6291], ["Ga", 0.9244, 0.8984, 0.529], ["O", 0.2572, 0.7067, 0.907], ["O", 0.7841, 0.4992, 0.9497], ["O", 0.3143, 0.0999, 0.8426], ["O", 0.611, 0.6048, 0.9894], ["O", 0.1803, 0.6633, 0.5566], ["Ga", 0.6913, 0.9011, 0.6696], ["Ga", 0.9449, 0.0075, 0.7057], ["O", 0.4333, 0.5873, 0.713], ["Ga", 0.2972, 0.3573, 0.5146], ["O", 0.2788, 0.8038, 0.489], ["O", 0.1521, 0.1061, 0.9812], ["O", 0.251, 0.0496, 0.7561], ["O", 0.9723, 0.4681, 0.5037], ["O", 0.8896, 0.945, 0.8824], ["Ga", 0.3254, 0.9545, 0.4866], ["Ga", 0.2174, 0.1467, 0.5095], ["O", 0.8461, 0.6683, 0.86], ["O", 0.3969, 0.5044, 0.9615], ["O", 0.8873, 0.7743, 0.5594], ["O", 0.3319, 0.2191, 0.5378], ["O", 0.0633, 0.5069, 0.8942], ["Ga", 0.0277, 0.729, 0.5763], ["O", 0.3953, 0.3182, 0.8919], ["O", 0.4501, 0.0485, 0.7206], ["O", 0.2521, 0.9808, 0.5356], ["Ga", 0.35, 0.7877, 0.7959], ["O", 0.31, 0.8184, 0.5842], ["O", 0.7353, 0.8427, 0.7987], ["O", 0.8226, 0.3397, 0.4644], ["O", 0.2663, 0.446, 0.6786], ["Ga", 0.9768, 0.5932, 0.8539], ["O", 0.9606, 0.8616, 0.8231], ["O", 0.3686, 0.3869, 0.4634], ["O", 0.471, 0.8061, 0.7014], ["O", 0.3204, 0.5613, 0.6117], ["Ga", 0.3114, 0.9727, 0.5854], ["O", 0.0115, 0.6247, 0.802], ["O", 0.4797, 0.7584, 0.9513], ["Zr", 0.5591, 0.2981, 0.8742], ["O", 0.9622, 0.8352, 0.9592], ["Ga", 0.9548, 0.2932, 0.7327], ["O", 0.5518, 0.4631, 0.5882], ["O", 0.2266, 0.9052, 0.682], ["O", 0.934, 0.9959, 0.5747], ["O", 0.4339, 0.665, 0.7923], ["Ga", 0.1479, 0.5727, 0.7873], ["Ga", 0.9342, 0.2156, 0.9197], ["O", 0.8074, 0.0075, 0.6761], ["O", 0.1764, 0.4111, 0.5477], ["O", 0.6953, 0.5239, 0.8177], ["Ga", 0.1894, 0.9303, 0.7346], ["O", 0.1432, 0.965, 0.8883], ["Ga", 0.0808, 0.0219, 0.5591], ["O", 0.115, 0.4139, 0.812], ["O", 0.6534, 0.9228, 0.7295], ["O", 0.6352, 0.9022, 0.8641], ["Ga", 0.5007, 0.9158, 0.736], ["Ga", 0.1228, 0.9018, 0.6423], ["O", 0.5059, 0.4737, 0.7825], ["Ga", 0.1275, 0.6272, 0.9195], ["Ga", 0.3493, 0.1649, 0.7365], ["Ga", 0.0974, 0.5346, 0.5324], ["O", 0.9471, 0.159, 0.7071], ["O", 0.716, 0.7222, 0.4955], ["O", 0.2703, 0.2368, 0.7784], ["Ga", 0.6738, 0.609, 0.5222], ["O", 0.119, 0.6366, 0.9733], ["O", 0.5641, 0.5211, 0.4954], ["Zr", 0.7129, 0.5723, 0.8739], ["O", 0.7927, 0.2581, 0.5423], ["O", 0.815, 0.6244, 0.6226], ["O", 0.4282, 0.0616, 0.5902], ["Ga", 0.8293, 0.2807, 0.5939], ["O", 0.2763, 0.6869, 0.6643], ["O", 0.5456, 0.1975, 0.6275], ["Ga", 0.0264, 0.9717, 0.853], ["O", 0.3447, 0.2015, 0.6827], ["O", 0.2342, 0.6651, 0.8151], ["O", 0.7756, 0.409, 0.618], ["O", 0.0941, 0.3527, 0.7273], ["Ga", 0.7541, 0.4403, 0.7141], ["O", 0.1724, 0.9993, 0.6052], ["O", 0.1129, 0.1684, 0.5497], ["Ga", 0.8017, 0.4387, 0.7932], ["Ga", 0.1884, 0.3553, 0.7702], ["Ga", 0.435, 0.2172, 0.5787], ["Ga", 0.3417, 0.81, 0.9361], ["Ga", 0.2745, 0.3065, 0.6525], ["Ga", 0.3143, 0.1921, 0.887], ["Ga", 0.5801, 0.6098, 0.7974], ["O", 0.2678, 0.8909, 0.9697], ["Ga", 0.949, 0.6268, 0.752], ["O", 0.7909, 0.2332, 0.9327], ["Ga", 0.0986, 0.366, 0.9151], ["O", 0.8793, 0.7595, 0.7456], ["O", 0.0428, 0.9228, 0.7372], ["O", 0.8899, 0.4658, 0.839], ["O", 0.9995, 0.5795, 0.5732], ["Ga", 0.3497, 0.3724, 0.9429], ["O", 0.4775, 0.8873, 0.7888], ["O", 0.8279, 0.1622, 0.6267], ["Ga", 0.8673, 0.9978, 0.623]]}, "structure_after_r2scan": {"lattice_angstrom": [[12.272, 0.0, 0.0], [0.0, 12.272, 0.0], [0.0, 0.0, 34.245]], "sites_fractional": [["Ga", 0.9816, 0.9747, 0.4527], ["Ga", 0.2698, 0.2903, 0.4319], ["Ga", 0.0114, 0.5119, 0.4517], ["Ga", 0.2116, 0.7077, 0.4513], ["Ga", 0.5408, 0.0418, 0.4527], ["Ga", 0.7359, 0.234, 0.4418], ["Ga", 0.4778, 0.4806, 0.4487], ["Ga", 0.7741, 0.7768, 0.452], ["Sb", 0.114, 0.3911, 0.3974], ["Sb", 0.3846, 0.1298, 0.4038], ["Sb", 0.1172, 0.8638, 0.4068], ["Sb", 0.3727, 0.6279, 0.4067], ["Sb", 0.6144, 0.3713, 0.4019], ["Sb", 0.879, 0.1154, 0.4043], ["Sb", 0.6332, 0.8872, 0.4073], ["Sb", 0.8732, 0.6276, 0.4074], ["Ga", 0.9965, 0.247, 0.3583], ["Ga", 0.2504, 0.9975, 0.3616], ["Ga", 0.996, 0.7462, 0.3588], ["Ga", 0.2546, 0.5075, 0.3572], ["Ga", 0.4981, 0.2485, 0.3557], ["Ga", 0.7523, 0.9996, 0.3578], ["Ga", 0.5029, 0.757, 0.3614], ["Ga", 0.7487, 0.4992, 0.3606], ["Sb", 0.125, 0.125, 0.3136], ["Sb", 0.375, 0.375, 0.3136], ["Sb", 0.125, 0.625, 0.3136], ["Sb", 0.375, 0.875, 0.3136], ["Sb", 0.625, 0.125, 0.3136], ["Sb", 0.875, 0.375, 0.3136], ["Sb", 0.625, 0.625, 0.3136], ["Sb", 0.875, 0.875, 0.3136], ["Ga", 0.0, 0.0, 0.2688], ["Ga", 0.25, 0.25, 0.2688], ["Ga", 0.0, 0.5, 0.2688], ["Ga", 0.25, 0.75, 0.2688], ["Ga", 0.5, 0.0, 0.2688], ["Ga", 0.75, 0.25, 0.2688], ["Ga", 0.5, 0.5, 0.2688], ["Ga", 0.75, 0.75, 0.2688], ["Sb", 0.125, 0.375, 0.224], ["Sb", 0.375, 0.125, 0.224], ["Sb", 0.125, 0.875, 0.224], ["Sb", 0.375, 0.625, 0.224], ["Sb", 0.625, 0.375, 0.224], ["Sb", 0.875, 0.125, 0.224], ["Sb", 0.625, 0.875, 0.224], ["Sb", 0.875, 0.625, 0.224], ["Ga", 0.0, 0.25, 0.1792], ["Ga", 0.25, 0.0, 0.1792], ["Ga", 0.0, 0.75, 0.1792], ["Ga", 0.25, 0.5, 0.1792], ["Ga", 0.5, 0.25, 0.1792], ["Ga", 0.75, 0.0, 0.1792], ["Ga", 0.5, 0.75, 0.1792], ["Ga", 0.75, 0.5, 0.1792], ["Sb", 0.125, 0.125, 0.1344], ["Sb", 0.375, 0.375, 0.1344], ["Sb", 0.125, 0.625, 0.1344], ["Sb", 0.375, 0.875, 0.1344], ["Sb", 0.625, 0.125, 0.1344], ["Sb", 0.875, 0.375, 0.1344], ["Sb", 0.625, 0.625, 0.1344], ["Sb", 0.875, 0.875, 0.1344], ["Ga", 0.9948, 0.0018, 0.09], ["Ga", 0.2568, 0.2459, 0.0892], ["Ga", 0.002, 0.4951, 0.087], ["Ga", 0.2486, 0.7522, 0.0911], ["Ga", 0.5008, 0.9946, 0.0905], ["Ga", 0.7515, 0.2534, 0.0881], ["Ga", 0.4977, 0.4994, 0.0872], ["Ga", 0.7565, 0.747, 0.0886], ["Sb", 0.1415, 0.3773, 0.0423], ["Sb", 0.3802, 0.1157, 0.0457], ["Sb", 0.1224, 0.8755, 0.0484], ["Sb", 0.362, 0.6276, 0.0438], ["Sb", 0.6288, 0.3772, 0.0414], ["Sb", 0.8845, 0.1329, 0.0421], ["Sb", 0.6255, 0.8705, 0.0442], ["Sb", 0.8862, 0.6322, 0.0405], ["Ga", 0.0547, 0.2216, 0.9993], ["Ga", 0.2413, 0.9999, 0.0031], ["Ga", 0.0257, 0.7528, 0.9959], ["Ga", 0.2308, 0.5252, 0.9895], ["Ga", 0.5074, 0.2363, 1.0], ["Ga", 0.7223, 0.0302, 0.0066], ["Ga", 0.5132, 0.7267, 0.0023], ["Ga", 0.7365, 0.536, 0.9984], ["O", 0.5697, 0.3735, 0.9427], ["Zr", 0.7834, 0.8229, 0.8561], ["O", 0.0526, 0.7057, 0.8766], ["Ga", 0.5727, 0.0661, 0.6073], ["O", 0.6781, 0.1534, 0.7109], ["O", 0.5407, 0.2768, 0.8226], ["O", 0.6536, 0.6591, 0.5722], ["Ga", 0.1017, 0.2987, 0.5765], ["O", 0.9569, 0.3502, 0.583], ["Ga", 0.8381, 0.386, 0.5117], ["O", 0.098, 0.7597, 0.6212], ["Ga", 0.6771, 0.1202, 0.9349], ["O", 0.0784, 0.584, 0.7325], ["O", 0.6859, 0.4006, 0.8794], ["O", 0.6612, 0.5158, 0.682], ["Ga", 0.1175, 0.4762, 0.6953], ["O", 0.5475, 0.2614, 0.5432], ["O", 0.9817, 0.0805, 0.9275], ["O", 0.6837, 0.7547, 0.6863], ["O", 0.1231, 0.5996, 0.4784], ["O", 0.3978, 0.8647, 0.8895], ["Ga", 0.2187, 0.8077, 0.5377], ["O", 0.3699, 0.3178, 0.6079], ["O", 0.5522, 0.589, 0.9042], ["O", 0.2989, 0.0646, 0.915], ["O", 0.6489, 0.1406, 0.4764], ["O", 0.264, 0.8062, 0.7466], ["O", 0.7642, 0.0047, 0.9527], ["O", 0.8461, 0.993, 0.7508], ["Ga", 0.5965, 0.9282, 0.8122], ["Ga", 0.3928, 0.4546, 0.5859], ["O", 0.2279, 0.0549, 0.4649], ["Ga", 0.3147, 0.7879, 0.6948], ["O", 0.6163, 0.1299, 0.9842], ["Ga", 0.8017, 0.1789, 0.679], ["Ga", 0.1953, 0.1043, 0.8026], ["O", 0.724, 0.4674, 0.5333], ["Ga", 0.6635, 0.1665, 0.5302], ["O", 0.6593, 0.058, 0.5656], ["Ga", 0.363, 0.5593, 0.6626], ["Ga", 0.9219, 0.8769, 0.7715], ["O", 0.9845, 0.96, 0.6542], ["O", 0.0718, 0.8472, 0.5443], ["O", 0.6305, 0.0612, 0.7937], ["Ga", 0.5644, 0.6513, 0.6965], ["O", 0.0125, 0.4961, 0.6593], ["Ga", 0.7667, 0.7455, 0.5908], ["O", 0.5905, 0.1548, 0.8954], ["Ga", 0.7065, 0.0472, 0.7498], ["O", 0.4746, 0.2489, 0.7368], ["Ga", 0.1428, 0.0813, 0.9254], ["O", 0.5909, 0.6856, 0.8432], ["O", 0.2484, 0.4823, 0.7605], ["O", 0.7526, 0.8755, 0.6174], ["Ga", 0.5479, 0.3295, 0.7737], ["O", 0.7048, 0.7486, 0.9049], ["Ga", 0.9008, 0.9511, 0.9363], ["O", 0.9773, 0.2911, 0.8777], ["O", 0.1676, 0.2295, 0.9031], ["Ga", 0.9768, 0.3476, 0.8287], ["O", 0.058, 0.0761, 0.8177], ["Zr", 0.9181, 0.496, 0.6151], ["Ga", 0.3837, 0.5395, 0.7592], ["Ga", 0.5269, 0.5213, 0.9509], ["Ga", 0.2398, 0.6919, 0.608], ["O", 0.5688, 0.993, 0.6542], ["O", 0.2525, 0.8619, 0.831], ["O", 0.2022, 0.4273, 0.9441], ["O", 0.4629, 0.9759, 0.4906], ["O", 0.8756, 0.8742, 0.4755], ["O", 0.3988, 0.4326, 0.5345], ["O", 0.0035, 0.2986, 0.9548], ["Ga", 0.1868, 0.743, 0.8561], ["O", 0.3846, 0.2536, 0.971], ["O", 0.6219, 0.6608, 0.7494], ["Ga", 0.2907, 0.9649, 0.8717], ["O", 0.1859, 0.2809, 0.4779], ["Zr", 0.6513, 0.5403, 0.621], ["Ga", 0.5621, 0.4122, 0.5341], ["O", 0.5124, 0.6113, 0.645], ["O", 0.6888, 0.3664, 0.7585], ["O", 0.8413, 0.5109, 0.747], ["O", 0.835, 0.3278, 0.6951], ["O", 0.9005, 0.3077, 0.7834], ["Zr", 0.5474, 0.7674, 0.8939], ["Ga", 0.7196, 0.3748, 0.932], ["O", 0.0097, 0.0116, 0.5042], ["Zr", 0.5204, 0.154, 0.6862], ["Ga", 0.7147, 0.7772, 0.7435], ["O", 0.1439, 0.2763, 0.626], ["Ga", 0.9213, 0.8958, 0.5275], ["O", 0.2478, 0.7027, 0.9055], ["O", 0.7703, 0.5067, 0.9455], ["O", 0.3023, 0.0963, 0.8405], ["O", 0.6003, 0.6048, 0.9882], ["O", 0.1782, 0.664, 0.5556], ["Ga", 0.6802, 0.8966, 0.6676], ["Ga", 0.9334, 0.0021, 0.7041], ["O", 0.4301, 0.5714, 0.7104], ["Ga", 0.2874, 0.3588, 0.5102], ["O", 0.2765, 0.8033, 0.4884], ["O", 0.1447, 0.1055, 0.9799], ["O", 0.2366, 0.0455, 0.7546], ["O", 0.9689, 0.468, 0.5023], ["O", 0.8802, 0.9391, 0.8825], ["Ga", 0.32, 0.9555, 0.4861], ["Ga", 0.1992, 0.1501, 0.5044], ["O", 0.8354, 0.6656, 0.8589], ["O", 0.3828, 0.5019, 0.9618], ["O", 0.8831, 0.7724, 0.5585], ["O", 0.3201, 0.2165, 0.5309], ["O", 0.0524, 0.5049, 0.8935], ["Ga", 0.0239, 0.7278, 0.5749], ["O", 0.3836, 0.3154, 0.8906], ["O", 0.4362, 0.0404, 0.72], ["O", 0.2503, 0.9746, 0.5356], ["Ga", 0.3377, 0.7819, 0.7942], ["O", 0.3053, 0.8193, 0.5854], ["O", 0.7233, 0.8366, 0.7979], ["O", 0.822, 0.3357, 0.4637], ["O", 0.2576, 0.4408, 0.6759], ["Ga", 0.9661, 0.5911, 0.8527], ["O", 0.9483, 0.8597, 0.8221], ["O", 0.3609, 0.3877, 0.4608], ["O", 0.4602, 0.7976, 0.7012], ["O", 0.3159, 0.5573, 0.6096], ["Ga", 0.3073, 0.9742, 0.5854], ["O", 0.0026, 0.6227, 0.8006], ["O", 0.4684, 0.7598, 0.9511], ["Zr", 0.5503, 0.2985, 0.8768], ["O", 0.9591, 0.8343, 0.9587], ["Ga", 0.9437, 0.2875, 0.7318], ["O", 0.5462, 0.4597, 0.5863], ["O", 0.2177, 0.9026, 0.6803], ["O", 0.9276, 0.9935, 0.5732], ["O", 0.4228, 0.6615, 0.7876], ["Ga", 0.1383, 0.5678, 0.786], ["Ga", 0.9234, 0.2155, 0.9198], ["O", 0.7964, 0.0032, 0.6742], ["O", 0.171, 0.4103, 0.5456], ["O", 0.6871, 0.5262, 0.8167], ["Ga", 0.1782, 0.9254, 0.7329], ["O", 0.1323, 0.9627, 0.8867], ["Ga", 0.0742, 0.0219, 0.5577], ["O", 0.105, 0.4108, 0.8102], ["O", 0.6427, 0.9175, 0.7285], ["O", 0.6245, 0.8981, 0.8635], ["Ga", 0.4904, 0.9092, 0.7351], ["Ga", 0.1143, 0.9012, 0.6405], ["O", 0.4943, 0.4685, 0.7828], ["Ga", 0.1167, 0.6255, 0.9185], ["Ga", 0.3386, 0.1586, 0.736], ["Ga", 0.0934, 0.5354, 0.5305], ["O", 0.9363, 0.1534, 0.7062], ["O", 0.7119, 0.7217, 0.4948], ["O", 0.257, 0.2319, 0.7769], ["Ga", 0.6684, 0.6059, 0.5198], ["O", 0.1179, 0.6352, 0.9721], ["O", 0.5568, 0.5194, 0.4944], ["Zr", 0.699, 0.5727, 0.8741], ["O", 0.7858, 0.2558, 0.5414], ["O", 0.8085, 0.622, 0.6212], ["O", 0.4204, 0.0715, 0.5908], ["Ga", 0.8225, 0.2777, 0.5928], ["O", 0.2698, 0.6814, 0.663], ["O", 0.5621, 0.2001, 0.6339], ["Ga", 0.0139, 0.9689, 0.8525], ["O", 0.3381, 0.2004, 0.6826], ["O", 0.2248, 0.6607, 0.8137], ["O", 0.77, 0.4073, 0.6161], ["O", 0.0834, 0.3471, 0.7256], ["Ga", 0.7433, 0.4357, 0.7138], ["O", 0.1653, 0.9993, 0.6038], ["O", 0.1053, 0.1682, 0.5475], ["Ga", 0.7905, 0.4371, 0.7931], ["Ga", 0.1778, 0.3515, 0.7685], ["Ga", 0.4185, 0.2158, 0.5705], ["Ga", 0.3298, 0.8072, 0.9351], ["Ga", 0.27, 0.3003, 0.6503], ["Ga", 0.3036, 0.1898, 0.885], ["Ga", 0.5681, 0.6062, 0.7965], ["O", 0.2525, 0.8908, 0.9667], ["Ga", 0.9394, 0.6215, 0.7508], ["O", 0.7805, 0.237, 0.9332], ["Ga", 0.0896, 0.3634, 0.9141], ["O", 0.8686, 0.7537, 0.7447], ["O", 0.0318, 0.9166, 0.7353], ["O", 0.8833, 0.4635, 0.8369], ["O", 0.997, 0.5779, 0.572], ["Ga", 0.3429, 0.3664, 0.9421], ["O", 0.4659, 0.8814, 0.7879], ["O", 0.8238, 0.1594, 0.6256], ["Ga", 0.8581, 0.9946, 0.6211]]}, "definitions": "The barrier for holes is the channel's valence edge less the insulator's, and that for electrons is the insulator's conduction edge less the channel's. By our own rule, the glass's valence edge passes over one filled level for every 20 anions, which in oxides usually puts it 0.2 to 0.7 eV under the highest, and with nitrogen can put it further. Its conduction edge passes over up to as many empty levels that are spread over fewer than ten atoms.", "run_times": ["r²SCAN and HSE06 on the channel's crystal in our DFT code (8 atoms): 64 s on 16 vCPUs (AMD EPYC).", "melt, quench and vibrations of the glass with PET-MAD, 6 runs (120 atoms): 2,066 to 2,532 s each on 4 vCPUs (AMD EPYC).", "r²SCAN relaxation of the glass in our DFT code, 6 runs (120 atoms): 149 to 357 s each on 16 vCPUs (AMD EPYC, Intel Xeon).", "levels of the glass in our DFT code, once with HSE06 and twice with dielectric-dependent PBE0, 6 runs (120 atoms): 392 to 522 s each on 16 vCPUs (AMD EPYC).", "melt and quench of the insulator on the channel with PET-MAD, 10 runs (281 atoms): 713 to 1,673 s each on 16 vCPUs (AMD EPYC, Intel Xeon).", "r²SCAN relaxation of the stack in our DFT code, 10 runs (281 atoms): 298 to 769 s each on 16 vCPUs (AMD EPYC, Intel Xeon)."]}